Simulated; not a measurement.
{"formula": "C8H12CaN2O8", "space_group": "P2_1/c", "property": "refractive index and optical absorption", "method": {"name": "r²SCAN+rVV10 by independent particles, moved to HSE06's gap, without excitons, local fields, phonons or spin–orbit coupling", "program": "dft", "known_error": "In our tests on 54 crystals with direct gaps over 1.2 eV, it missed the refractive index measured below the gap by 3% on average, while Abbe numbers were about a quarter too high, and absorption near the edge was often only half the measured."}, "notes": ["Local fields, which are strong in a molecule or a molecular ion, would lower the index most along its bonds, and can halve the birefringence, though they hardly changed a carbonate's.", "Coordinates of k are in the reciprocal axes of the conventional cell.", "The remaining notes are on the crystal's structure and ground state.", "The gap in r²SCAN+rVV10 is typically 20 to 30% too narrow, by our tests."], "values": {"refractive_index_at_long_wavelengths": 1.64, "electronic_permittivity": 2.69, "refractive_index_at_589_nm": 1.66, "refractive_index_at_589_nm_by_polarisation": {"at 25° from a": 1.6, "along b": 1.66, "at 51° from c": 1.71}, "birefringence_at_long_wavelengths": 0.103, "birefringence_at_589_nm": 0.106, "abbe_number": 51, "onset_of_direct_absorption_at_1_per_μm_eV": 6.07, "onset_above_band_gap_eV": 0.26, "onset_of_direct_absorption_at_10_per_μm_eV": 6.17, "direct_absorption_at_589_nm_per_μm": 0, "efficiency_of_an_ideal_solar_cell_0.5_μm_thick_by_direct_absorption_percent": 0.0}, "structure": {"cell": {"a": 7.469, "b": 5.566, "c": 14.359, "beta": 115.19}, "sites": [["Ca", "2a", 0, 0, 0], ["C", "4e", 0.2065, 0.0274, 0.2935], ["C", "4e", 0.2587, 0.2267, 0.2356], ["C", "4e", 0.3472, 0.1775, 0.4662], ["C", "4e", 0.4885, 0.6855, 0.9278], ["O", "4e", 0.1355, 0.2538, 0.142], ["O", "4e", 0.2259, 0.7021, 0.09], ["O", "4e", 0.2175, 0.1631, 0.9408], ["O", "4e", 0.4102, 0.15, 0.7797], ["N", "4e", 0.3475, 0.0104, 0.4004], ["H", "4e", 0.0584, 0.0611, 0.2878], ["H", "4e", 0.2039, 0.6435, 0.7556], ["H", "4e", 0.1952, 0.5443, 0.1104], ["H", "4e", 0.3636, 0.74, 0.1377], ["H", "4e", 0.4102, 0.6443, 0.4214], ["H", "4e", 0.447, 0.1943, 0.6276]], "relaxed_in": "r²SCAN+rVV10", "starting_structure": "a measured one from the Crystallography Open Database"}, "ground_state": {"method": "r²SCAN+rVV10", "program": "dft", "energy_above_hull_meV_per_atom": 129, "magnetic_order": "none"}, "notes_on_the_results": {"notes": ["Every transition is moved up by 1.16 eV, which makes the least direct gap 6.07 eV, as in HSE06. The band gap in HSE06 is 5.81 eV, and without phonons nothing is absorbed between the two.", "The transition across r²SCAN+rVV10's least direct gap, at a point near k = (0.17, 0.25, 0), is weak: its Kane energy 2|p|²/m is 0.09 eV, as a mean over polarisations. The first transition at that point whose mean Kane energy is 1 eV or more lies 2.01 eV higher.", "Some polarisation reaches 1 per μm at 6.07 eV, and at 6.16 eV all of them do, a spread of 0.09 eV. The first polarisation lies at 3° from c and the last nearly perpendicular to the bc plane, 86° apart.", "Up to 13 eV, the mean ε₂, smoothed, has peaks of 1.8 at 6.9 eV, 2.6 at 8.1 eV and 2.6 at 10.0 eV.", "The onsets share the error of HSE06's gap. In our tests on crystals other than halides to which it gave 4 to 6 eV, HSE06 missed 14 measured band gaps by 0.4 eV on average, nearly always too narrow, and 28 edges of absorption by as much, either way."]}, "run_times": {"this_property": ["HSE06 single point with band energies (62 atoms, 12 k-points, bands at 8 k-points): 68 s on 16 vCPUs (AMD EPYC).", "r²SCAN+rVV10 single point with independent-particle optics, 2 runs (62 atoms, 36 k-points): 23 s (1 k-point for the optics, 106 empty bands) and 8.7 min (149 empty bands) on 16 vCPUs (AMD EPYC).", "Together these used 2.7 vCPU-hours."]}}